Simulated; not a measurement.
{"formula": "ZnTeI", "space_group": "C2/m", "property": "effective masses", "method": {"name": "r²SCAN+rVV10 without spin–orbit coupling or phonons, as the bare bands' conductivity masses, averaged over each edge's carriers at 300 K", "program": "The DFT code and BoltzTraP2 26.3.1", "known_error": "In our tests against HSE06 with spin–orbit coupling, r²SCAN's mean masses were 8% off for the electrons of 12 semiconductors and 13% off for the holes of nine, which were mostly too light."}, "notes": ["The layers lie in the bc plane.", "A carrier's mass is the harmonic mean over directions.", "The distance to the next band is the least at one k-point, among the states within 0.1 eV of the edge.", "Spin–orbit coupling on its heavy atoms can change the masses markedly.", "Coordinates of k are in the reciprocal axes of the conventional cell.", "The remaining notes are on the crystal's structure and ground state.", "The gap in r²SCAN+rVV10 is typically 20 to 30% too narrow, by our tests."], "values": {"electron_mass_mₑ": 0.4, "electron_masses_by_direction_mₑ": {"at 8° from [101]": 0.2, "at 21° from [10−1]": 0.83, "along b": 0.84}, "electron_mass_within_layers_mₑ": 0.55, "electron_density_of_states_mass_mₑ": 0.73, "effective_density_of_conduction_states_at_300_K_per_cm3": 1.6e+19, "conduction_bottom_at": "near k = (0.51, 0.01, 0.16)", "distance_to_the_next_conduction_band_eV": 1.03, "hole_mass_mₑ": 0.5, "hole_masses_by_direction_mₑ": {"along b": 0.21, "at 14° from [101]": 1.2, "at 15° from [10−1]": 3.3}, "hole_mass_within_layers_mₑ": 0.37, "hole_density_of_states_mass_mₑ": 0.91, "effective_density_of_valence_states_at_300_K_per_cm3": 2.2e+19, "valence_top_at": "zone-boundary point k = (1, 0, −0.5)", "distance_to_the_next_valence_band_eV": 0.63}, "structure": {"cell": {"a": 12.722, "b": 4.239, "c": 7.41, "beta": 95.77}, "sites": [["Zn", "4i", 0.0553, 0, 0.2907], ["Te", "4i", 0.401, 0, 0.9004], ["I", "4i", 0.1444, 0, 0.6299]], "relaxed_in": "r²SCAN+rVV10", "starting_structure": "a calculated one from the Alexandria database"}, "ground_state": {"method": "r²SCAN+rVV10", "program": "dft", "energy_above_hull_meV_per_atom": 28, "magnetic_order": "none"}, "run_times": {"this_property": ["r²SCAN+rVV10 single point with band energies, 2 runs (6 atoms, 48 k-points): 12 s (bands at 1 k-point) and 18 s (bands at 85 k-points) on 4 vCPUs (Intel Xeon).", "r²SCAN+rVV10 single point with band energies, 4 runs (6 atoms, 48 k-points): from 10 s (bands at 278 k-points) to 14 s (bands at 320 k-points) on 16 vCPUs (Intel Xeon), summing to 45 s.", "BoltzTraP2, band interpolation and Boltzmann transport (6 atoms, 2 bands, 588 irreducible k-points): 5 s on 4 vCPUs (AMD EPYC).", "Together these used 14 vCPU-minutes."]}}